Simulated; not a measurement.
{"formula": "Zr2Ti5NbCo2", "space_group": "P4/mbm", "property": "relaxed structure and formation energy", "method": {"name": "r²SCAN", "program": "dft", "known_error": "On alloys and other crystals with few anions or none in our tests, it missed measured formation enthalpies by 0.05 eV per atom and volumes by 1.5% on average. Its competing phases and elements may have used any of our builds. Put on one zero, their energies agreed within 0.13 meV per atom in nine of ten, but about one magnetic run in fifty ended in another state."}, "notes": ["A learned potential took the relaxation's first steps, and DFT finished it. No distortion of lower symmetry was looked for, except any that an order of spins or orbitals brings, so the crystal may be unstable against one.", "The hull is built from a list of measured and predicted phases of these elements, in the same method. Most of those were relaxed by a learned potential and then loosely by DFT, which in a few left the potential's cell as it was.", "In our tests the cohesive energies of 22 transition metals missed by 0.4 eV per atom on average, and a compound carries its elements' errors in proportion.", "The states at the Fermi level are averaged over about 0.1 eV.", "A label such as Ti1 counts that element's sites, in the structure's order.", "Our list of phases has no other structure of this formula, so none was compared.", "r²SCAN puts the magnetic metals Cr, Fe and Co too low in energy beside many of their compounds, so one that has been made can seem unstable, most of all where that element is among its competing phases. In our tests, the formation energies of CoSb, Co₂P, Zr₂Co, HfCo₂, FeGe, FeSi and Cr₃Si lay about 0.1 to 0.2 eV per atom above measured ones, but those of Pt's alloys with Cr or Fe (CrPt₃, FePt, FePt₃ and Fe₃Pt) lay about as far below."], "values": {"formation_energy_eV_per_atom": -0.091, "energy_above_hull_meV_per_atom": 72, "cohesive_energy_eV_per_atom": 5.16, "band_gap_eV": 0.0, "states_at_fermi_level_per_eV_per_atom": 1.11, "unenhanced_sommerfeld_coefficient_mJ_per_K2_per_mol_of_atoms": 2.63, "density_g_per_cm3": 6.17, "volume_Å3_per_atom": 17.02, "magnetic_order": "none", "dimensions_of_bonding": 3, "is_polar": false, "nearest_neighbours_Å": {"Ti–Co": 2.41, "Ti–Nb": 2.78, "Zr–Co": 2.95}, "neighbours": {"Zr": "3 Co (1 at 2.95 and 2 at 3.23 Å), 10 Ti (2 at 3.05, 4 at 3.17 and 4 at 3.18 Å) and 2 Zr at 3.06 Å", "Ti1": "4 Co at 2.41 Å, 4 Zr at 3.05 Å and 6 Ti (2 at 3.06 and 4 at 3.12 Å)", "Ti2": "2 Co at 2.41 Å (79° apart), 2 Nb at 2.78 Å, 5 Ti (2 at 3.06, 1 at 3.12 and 2 at 3.28 Å) and 4 Zr (2 at 3.17 and 2 at 3.18 Å)", "Nb": "8 Ti at 2.78 Å and 2 Nb at 3.06 Å", "Co": "6 Ti at 2.41 Å, 3 Zr (1 at 2.95 and 2 at 3.23 Å) and 2 Co at 3.06 Å"}, "shortest_distances_of_other_pairs_Å": {"Zr–Nb": 3.88}, "lowest_mixture_of_other_formulas": [{"formula": "TiCo", "space_group": "Pm-3m", "share_of_atoms": 0.4, "formation_energy_eV_per_atom": -0.408, "structure_is_from": "the Materials Project"}, {"formula": "Ti", "share_of_atoms": 0.3}, {"formula": "Zr", "share_of_atoms": 0.2}, {"formula": "Nb", "share_of_atoms": 0.1}], "energy_above_that_mixture_meV_per_atom": 72}, "structure": {"cell": {"a": 10.544, "c": 3.063}, "sites": [["Zr", "4g", 0.1772, 0.6772, 0], ["Ti", "2c", 0, 0.5, 0.5], ["Ti", "8j", 0.0621, 0.2109, 0.5], ["Nb", "2a", 0, 0, 0], ["Co", "4g", 0.3753, 0.8753, 0]], "relaxed_in": "r²SCAN", "before_relaxation": {"source": "a calculated one from the Alexandria database", "space_group": "P4/mbm", "cell": {"a": 10.529, "c": 3.099}, "sites": [["Zr", "4g", 0.1772, 0.6772, 0], ["Ti", "2c", 0, 0.5, 0.5], ["Ti", "8j", 0.0618, 0.21, 0.5], ["Nb", "2a", 0, 0, 0], ["Co", "4g", 0.3759, 0.8759, 0]]}}, "notes_on_the_results": {"notes": ["The formation energy is relative to ω-Zr (lower in r²SCAN than its usual form), ω-Ti (lower in r²SCAN than its usual form), bcc Nb and ferromagnetic fcc Co (lower in r²SCAN than its usual form).", "No lower state came from starting with parallel or opposed spins. The first, coarse run had moments, which died in the relaxation."]}, "run_times": {"relaxation_and_ground_state": ["The learned potential PET-OMat, first guess at the structure, which DFT may not use (20 atoms): 8 s on 4 vCPUs (AMD EPYC).", "r²SCAN single point, 3 runs (20 atoms): from 38 s (126 k-points, light settings) to 76 s (32 k-points, spin-polarised) on 4 vCPUs (Intel Xeon), summing to 2.6 min.", "r²SCAN single point, 14 runs: from 20 s (20 atoms, 256 k-points) to 75 s (40 atoms, 72 k-points, spin-polarised, light settings) on 16 vCPUs, summing to 9.9 min.", "r²SCAN relaxation, 3 runs (20 atoms, 5 steps): from 32 s (256 k-points) to 96 s (108 k-points, spin-polarised) on 16 vCPUs (Intel Xeon), summing to 3.0 min.", "r²SCAN single point with band energies (20 atoms, 126 k-points, bands at 96 k-points): 40 s on 16 vCPUs (Intel Xeon).", "Together these used 3.8 vCPU-hours."]}}